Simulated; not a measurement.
{"formula": "CaAg2P2", "space_group": "I4/mmm", "property": "relaxed structure and formation energy", "method": {"name": "r²SCAN", "program": "dft", "known_error": "On compounds other than oxides and halides in our tests, it missed measured formation enthalpies by 0.06 eV per atom and volumes by 1.6% on average. Its competing phases and elements may have used any of our builds. Put on one zero, their energies agreed within 0.13 meV per atom in nine of ten, but about one magnetic run in fifty ended in another state."}, "notes": ["A learned potential took the relaxation's first steps, and DFT finished it. No distortion of lower symmetry was looked for, except any that an order of spins or orbitals brings, so the crystal may be unstable against one.", "The hull is built from a list of measured and predicted phases of these elements, in the same method. Most of those were relaxed by a learned potential and then loosely by DFT, which in a few left the potential's cell as it was.", "In our tests the cohesive energies of 22 transition metals missed by 0.4 eV per atom on average, and a compound carries its elements' errors in proportion.", "The states at the Fermi level are averaged over about 0.1 eV.", "The formation energy is relative to fcc Ca, fcc Ag and black P (measured enthalpies usually start from red P or else from white P, which lies higher).", "Our list of phases has no other structure of this formula, so none was compared."], "values": {"formation_energy_eV_per_atom": -0.451, "energy_above_hull_meV_per_atom": 123, "cohesive_energy_eV_per_atom": 3.37, "band_gap_eV": 0.0, "states_at_fermi_level_per_eV_per_atom": 0.38, "unenhanced_sommerfeld_coefficient_mJ_per_K2_per_mol_of_atoms": 0.9, "density_g_per_cm3": 5.53, "volume_Å3_per_atom": 19.09, "magnetic_order": "none", "dimensions_of_bonding": 3, "is_polar": false, "nearest_neighbours_Å": {"P–P": 2.25, "Ag–P": 2.64, "Ca–P": 3.16}, "neighbours": {"Ca": "8 P at 3.16 Å", "Ag": "4 P at 2.64 Å and 4 Ag at 2.95 Å [AgP₄ tetrahedron, angles 104 to 112°]", "P": "1 P at 2.25 Å, 4 Ag at 2.64 Å and 4 Ca at 3.16 Å"}, "shortest_distances_of_other_pairs_Å": {"Ca–Ag": 3.45}, "lowest_mixture_of_other_formulas": [{"formula": "Ag", "share_of_atoms": 0.4}, {"formula": "Ca5P8", "space_group": "C2/m", "share_of_atoms": 0.371, "formation_energy_eV_per_atom": -1.081, "structure_is_from": "the Materials Project"}, {"formula": "CaP3", "space_group": "P-1", "share_of_atoms": 0.229, "formation_energy_eV_per_atom": -0.753, "structure_is_from": "the Materials Project"}], "energy_above_that_mixture_meV_per_atom": 123}, "structure": {"cell": {"a": 4.171, "c": 10.971}, "sites": [["Ca", "2a", 0, 0, 0], ["Ag", "4d", 0, 0.5, 0.25], ["P", "4e", 0, 0, 0.3973]], "relaxed_in": "r²SCAN", "before_relaxation": {"source": "a calculated one from the Alexandria database", "space_group": "I4/mmm", "cell": {"a": 4.189, "c": 11.043}, "sites": [["Ca", "2a", 0, 0, 0], ["Ag", "4d", 0, 0.5, 0.25], ["P", "4e", 0, 0, 0.3971]]}}, "notes_on_the_results": {"notes": ["Through its 8 P, Ca shares faces with 4 Ca, edges with 4 Ca and 8 Ag, and corners with 16 Ag. Through its 4 P, Ag shares edges with 4 Ca and 4 Ag, and corners with 8 Ca and 4 Ag (Ag–P–Ag 104°).", "The relaxed crystal is itself among the listed phases, one built by analogy.", "No lower state came from starting with parallel spins."]}, "run_times": {"relaxation_and_ground_state": ["The learned potential PET-MAD, first guess at the structure, which DFT may not use (5 atoms): 19 s on 4 vCPUs (Intel Xeon).", "r²SCAN single point, 5 runs (5 atoms): from 5 s (400 k-points, light settings) to 9 s (400 k-points, spin-polarised, light settings) on 4 vCPUs (AMD EPYC), summing to 36 s.", "r²SCAN relaxation (5 atoms, 400 k-points, 5 steps): 12 s on 4 vCPUs (AMD EPYC).", "r²SCAN single point with band energies (5 atoms, 512 k-points, bands at 187 k-points): 11 s on 4 vCPUs (AMD EPYC).", "Together these used 5.2 vCPU-minutes."]}}